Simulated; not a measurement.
{"series": "Responses to fields and strains: AlN with n Zn on cation sites and n Hf on cation sites, in a cell of 48 formula units, as a film at 0% strain", "what_changes": "the number n", "about": "These values are gathered from the members' own records, and the series may have further members that aren't given here. A pair of members is compared in the methods that have both. The methods disagree on it if two put it in opposite orders, each by more than any stated margin, and it's otherwise too close to tell if one is within that margin. Signs are counted likewise. A percentage is null where the mean size is within the margin. Agreement between methods doesn't show that they're right.", "quantities": [{"quantity": "the wurtzite phase's static permittivity along c", "methods_and_checks": ["DFT, for one domain at 0 K, from structures that the learned potential PET-MAD proposed. Each functional has its own relaxations. Against measurements, the static permittivity of stress-free cells in r²SCAN+rVV10 had errors of −35 to +15% (9 values) in AlN and its alloys."], "members": [{"member": "n = 0 (Al48N48)", "r²SCAN+rVV10": 9.15, "r²SCAN": 9.17, "PBEsol": 9.8, "LDA": 9.53}, {"member": "n = 4 (Al40Zn4Hf4N48)", "r²SCAN+rVV10": 11.33, "r²SCAN": 11.41, "PBEsol": 12.2, "LDA": 11.85}, {"member": "n = 8 (Al32Zn8Hf8N48)", "r²SCAN+rVV10": 12.91, "r²SCAN": 12.98, "PBEsol": 13.92, "LDA": 13.6}], "agreement": {"margin": 0.05, "all methods": {"on_each_member's_sign": {"agree": 3, "disagree": 0}, "on_each_pair's_order": {"agree": 3, "disagree": 0}}, "r²SCAN against r²SCAN+rVV10": {"on_each_member's_sign": {"agree": 3, "disagree": 0}, "on_each_pair's_order": {"agree": 3, "disagree": 0}, "mean_difference": 0.0567, "mean_absolute_difference_as_percent_of_the_mean_size": 0.5, "mean_absolute_difference_in_changes_between_members_as_percent_of_their_mean_size": 1.6}, "PBEsol against r²SCAN+rVV10": {"on_each_member's_sign": {"agree": 3, "disagree": 0}, "on_each_pair's_order": {"agree": 3, "disagree": 0}, "mean_difference": 0.843, "mean_absolute_difference_as_percent_of_the_mean_size": 7.6, "mean_absolute_difference_in_changes_between_members_as_percent_of_their_mean_size": 9.6}, "LDA against r²SCAN+rVV10": {"on_each_member's_sign": {"agree": 3, "disagree": 0}, "on_each_pair's_order": {"agree": 3, "disagree": 0}, "mean_difference": 0.53, "mean_absolute_difference_as_percent_of_the_mean_size": 4.8, "mean_absolute_difference_in_changes_between_members_as_percent_of_their_mean_size": 8.2}}}, {"quantity": "the wurtzite phase's e33, in C/m²", "methods_and_checks": ["DFT, for one domain at 0 K, from structures that the learned potential PET-MAD proposed. Each functional has its own relaxations. Against measurements, the constants e of stress-free cells in r²SCAN+rVV10 had errors of −13 to +24% (14 values) in AlN and its alloys."], "members": [{"member": "n = 0 (Al48N48)", "r²SCAN+rVV10": 1.51, "r²SCAN": 1.47, "PBEsol": 1.59, "LDA": 1.65}, {"member": "n = 4 (Al40Zn4Hf4N48)", "r²SCAN+rVV10": 1.76, "r²SCAN": 1.7, "PBEsol": 1.86, "LDA": 1.93}, {"member": "n = 8 (Al32Zn8Hf8N48)", "r²SCAN+rVV10": 2.11, "r²SCAN": 2.03, "PBEsol": 2.22, "LDA": 2.32}], "agreement": {"margin": 0.015, "all methods": {"on_each_member's_sign": {"agree": 3, "disagree": 0}, "on_each_pair's_order": {"agree": 3, "disagree": 0}}, "r²SCAN against r²SCAN+rVV10": {"on_each_member's_sign": {"agree": 3, "disagree": 0}, "on_each_pair's_order": {"agree": 3, "disagree": 0}, "mean_difference": -0.06, "mean_absolute_difference_as_percent_of_the_mean_size": 3.3, "mean_absolute_difference_in_changes_between_members_as_percent_of_their_mean_size": 6.7}, "PBEsol against r²SCAN+rVV10": {"on_each_member's_sign": {"agree": 3, "disagree": 0}, "on_each_pair's_order": {"agree": 3, "disagree": 0}, "mean_difference": 0.0967, "mean_absolute_difference_as_percent_of_the_mean_size": 5.4, "mean_absolute_difference_in_changes_between_members_as_percent_of_their_mean_size": 5.0}, "LDA against r²SCAN+rVV10": {"on_each_member's_sign": {"agree": 3, "disagree": 0}, "on_each_pair's_order": {"agree": 3, "disagree": 0}, "mean_difference": 0.173, "mean_absolute_difference_as_percent_of_the_mean_size": 9.7, "mean_absolute_difference_in_changes_between_members_as_percent_of_their_mean_size": 11.7}}}, {"quantity": "the wurtzite phase's d33 with its plane clamped, in pm/V", "methods_and_checks": ["DFT, for one domain at 0 K, from structures that the learned potential PET-MAD proposed. Each functional has its own relaxations. Against measurements, the constants d of stress-free cells in r²SCAN+rVV10 had errors of −22 to +28% (9 values) in AlN and its alloys."], "members": [{"member": "n = 0 (Al48N48)", "r²SCAN+rVV10": 3.93, "r²SCAN": 3.82, "PBEsol": 4.48, "LDA": 4.44}, {"member": "n = 4 (Al40Zn4Hf4N48)", "r²SCAN+rVV10": 5.43, "r²SCAN": 5.25, "PBEsol": 6.24, "LDA": 6.21}, {"member": "n = 8 (Al32Zn8Hf8N48)", "r²SCAN+rVV10": 7.95, "r²SCAN": 7.65, "PBEsol": 9.12, "LDA": 9.08}], "agreement": {"margin": 0.05, "all methods": {"on_each_member's_sign": {"agree": 3, "disagree": 0}, "on_each_pair's_order": {"agree": 3, "disagree": 0}}, "r²SCAN against r²SCAN+rVV10": {"on_each_member's_sign": {"agree": 3, "disagree": 0}, "on_each_pair's_order": {"agree": 3, "disagree": 0}, "mean_difference": -0.197, "mean_absolute_difference_as_percent_of_the_mean_size": 3.4, "mean_absolute_difference_in_changes_between_members_as_percent_of_their_mean_size": 4.7}, "PBEsol against r²SCAN+rVV10": {"on_each_member's_sign": {"agree": 3, "disagree": 0}, "on_each_pair's_order": {"agree": 3, "disagree": 0}, "mean_difference": 0.843, "mean_absolute_difference_as_percent_of_the_mean_size": 14.6, "mean_absolute_difference_in_changes_between_members_as_percent_of_their_mean_size": 15.4}, "LDA against r²SCAN+rVV10": {"on_each_member's_sign": {"agree": 3, "disagree": 0}, "on_each_pair's_order": {"agree": 3, "disagree": 0}, "mean_difference": 0.807, "mean_absolute_difference_as_percent_of_the_mean_size": 14.0, "mean_absolute_difference_in_changes_between_members_as_percent_of_their_mean_size": 15.4}}}, {"quantity": "the wurtzite phase's thickness coupling kt², in %", "methods_and_checks": ["DFT, for one domain at 0 K, from structures that the learned potential PET-MAD proposed. Each functional has its own relaxations. Against measurements, the coupling of stress-free cells in r²SCAN+rVV10 had errors of −4 to +94% (7 values) in AlN and its alloys."], "members": [{"member": "n = 0 (Al48N48)", "r²SCAN+rVV10": 6.8, "r²SCAN": 6.5, "PBEsol": 7.6, "LDA": 8.0}, {"member": "n = 4 (Al40Zn4Hf4N48)", "r²SCAN+rVV10": 8.7, "r²SCAN": 8.1, "PBEsol": 9.7, "LDA": 10.3}, {"member": "n = 8 (Al32Zn8Hf8N48)", "r²SCAN+rVV10": 12.8, "r²SCAN": 11.9, "PBEsol": 14.1, "LDA": 14.9}], "agreement": {"margin": 0.15, "all methods": {"on_each_member's_sign": {"agree": 3, "disagree": 0}, "on_each_pair's_order": {"agree": 3, "disagree": 0}}, "r²SCAN against r²SCAN+rVV10": {"on_each_member's_sign": {"agree": 3, "disagree": 0}, "on_each_pair's_order": {"agree": 3, "disagree": 0}, "mean_difference": -0.6, "mean_absolute_difference_as_percent_of_the_mean_size": 6.4, "mean_absolute_difference_in_changes_between_members_as_percent_of_their_mean_size": 10.0}, "PBEsol against r²SCAN+rVV10": {"on_each_member's_sign": {"agree": 3, "disagree": 0}, "on_each_pair's_order": {"agree": 3, "disagree": 0}, "mean_difference": 1.03, "mean_absolute_difference_as_percent_of_the_mean_size": 11.0, "mean_absolute_difference_in_changes_between_members_as_percent_of_their_mean_size": 8.3}, "LDA against r²SCAN+rVV10": {"on_each_member's_sign": {"agree": 3, "disagree": 0}, "on_each_pair's_order": {"agree": 3, "disagree": 0}, "mean_difference": 1.63, "mean_absolute_difference_as_percent_of_the_mean_size": 17.3, "mean_absolute_difference_in_changes_between_members_as_percent_of_their_mean_size": 15.0}}}, {"quantity": "the wurtzite phase's C33, in GPa", "methods_and_checks": ["DFT, for one domain at 0 K, from structures that the learned potential PET-MAD proposed. Each functional has its own relaxations. Against measurements, the stiffness of stress-free cells in r²SCAN+rVV10 had errors of −16 to +14% (19 values) in AlN and its alloys."], "members": [{"member": "n = 0 (Al48N48)", "r²SCAN+rVV10": 384.0, "r²SCAN": 384.0, "PBEsol": 354.0, "LDA": 371.0}, {"member": "n = 4 (Al40Zn4Hf4N48)", "r²SCAN+rVV10": 323.0, "r²SCAN": 323.0, "PBEsol": 297.0, "LDA": 311.0}, {"member": "n = 8 (Al32Zn8Hf8N48)", "r²SCAN+rVV10": 266.0, "r²SCAN": 265.0, "PBEsol": 243.0, "LDA": 256.0}], "agreement": {"margin": 1.5, "all methods": {"on_each_member's_sign": {"agree": 3, "disagree": 0}, "on_each_pair's_order": {"agree": 3, "disagree": 0}}, "r²SCAN against r²SCAN+rVV10": {"on_each_member's_sign": {"agree": 3, "disagree": 0}, "on_each_pair's_order": {"agree": 3, "disagree": 0}, "mean_difference": -0.333, "mean_absolute_difference_as_percent_of_the_mean_size": 0.1, "mean_absolute_difference_in_changes_between_members_as_percent_of_their_mean_size": 0.8}, "PBEsol against r²SCAN+rVV10": {"on_each_member's_sign": {"agree": 3, "disagree": 0}, "on_each_pair's_order": {"agree": 3, "disagree": 0}, "mean_difference": -26.3, "mean_absolute_difference_as_percent_of_the_mean_size": 8.1, "mean_absolute_difference_in_changes_between_members_as_percent_of_their_mean_size": 5.9}, "LDA against r²SCAN+rVV10": {"on_each_member's_sign": {"agree": 3, "disagree": 0}, "on_each_pair's_order": {"agree": 3, "disagree": 0}, "mean_difference": -11.7, "mean_absolute_difference_as_percent_of_the_mean_size": 3.6, "mean_absolute_difference_in_changes_between_members_as_percent_of_their_mean_size": 2.5}}}]}